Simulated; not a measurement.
{"material": "Pm-3m ScPd₃(111) on P4/mmm TiAl(101)", "family": "joints between two conductors", "design": {"substrate": "TiAl", "film": "ScPd3", "fit": 1}, "method": "One abrupt interface between two stoichiometric slabs in vacuum, at 0 K, with the film strained to the substrate. Indices are on the axes of each space group's standard setting. Each crystal was relaxed beforehand in r²SCAN+rVV10 in VASP. The learned potential PET-MAD ranked its faces and endings, and with D3 chose the arrangement, and but for magnetic metals and some other magnets set the film's thinning and inner displacements and each slab's far face, which DFT holds as they are. r²SCAN+rVV10 in our DFT code (PAW, 480 eV, dipole correction) relaxed up to 6 Å on each side of the interface, and the same atoms of each slab alone, for up to three pairs of endings. The values are those of the pair with the highest work of separation less the cost of its two cuts, which is the potential's less what the bare slabs gain in DFT.", "check_against_measurements": {"summary": "The works were compared with published values for 30 pairs. The 6 pairs of solid elements, whose values rest on estimated surface energies, were 0.27 J/m² off (root mean square), but the 24 of a metal on a carbide, nitride or boride, mostly measured as liquid drops and then raised by 28% (the median by which the solid metals' calculated surface energies exceed their liquids' measured surface tensions), were 1.3 J/m² too high on average, and their differences hardly beat predicting none (1.15 against 1.26 J/m²). The work functions of 41 faces, nearly all of elements, were 0.31 eV off, and 0.11 eV too low on average. Works between other compounds, and the distance, are unchecked. About a fifth of the library was added after this comparison: most of its magnets, ordered alloys and semimetals, every crystal of over 24 atoms, and those with Pr, Nd or a noble gas.", "properties": {"work of separation": {"bar": "missed, with an error in a change of 1.18 J/m², against a bar of 0.45 and 1.44 for predicting no change", "least_change_taken_as_resolved": "1.45 J/m²"}, "contact potential": {"bar": "missed, with an error in a change of 0.41 eV, against a bar of 0.30 and 0.82 for predicting no change", "least_change_taken_as_resolved": "0.45 eV"}}}, "warnings": ["Nothing tests how far the two crystals would react in time, or whether this interface could be grown. Other faces, endings or oxygen contents can give very different values."], "substrate": {"formula": "TiAl", "space_group": "P4/mmm", "lattice_lengths_A": [2.806, 2.806, 4.061], "face": "(101)", "cells_in_the_ending": 1, "outer_planes_before_relaxing": "TiAl, TiAl at 2.3 Å", "on_the_relaxed_bare_face": "each element's outermost atom lies at a depth of 0.0 Å for Al and 0.1 Å for Ti", "bare_work_function_eV": 4.4}, "film": {"formula": "ScPd3", "space_group": "Pm-3m", "lattice_lengths_A": [3.966, 3.966, 3.966], "face": "(111)", "cells_in_the_ending": 1, "outer_planes_before_relaxing": "ScPd₃, ScPd₃ at 2.3 Å", "on_the_relaxed_bare_face": "each element's outermost atom lies at a depth of 0.0 Å for Pd and 0.1 Å for Sc", "note": "The lattice lengths are the unstrained crystal's, and the bare levels the strained film's.", "bare_work_function_eV": 4.5}, "fit": "1 cell of ScPd₃(111) on 2 of TiAl(101), with [1-10] along [010], in 27.7 Å² and 44 atoms; the film is strained by +1.6% and +0.1% in the plane and −0.4% along its normal", "values": {"work_of_separation_J_per_m2": 4.14, "shortest_distance_across_A": 2.65, "contact_potential_eV": 0.1}, "standard_errors": {}, "definitions": {"work_of_separation_J_per_m2": "The energy to part the interface into two relaxed slabs, with the film still strained.", "shortest_distance_across_A": "The shortest distance between an atom of the substrate and one of the film.", "contact_potential_eV": "The film's work function less the substrate's, on the bare faces that join."}, "search": ["the learned potential PET-MAD, with D3's dispersion, relaxed 32 placings, and has a work of separation of 4.12 J/m² for this one", "TiAl ends, before relaxing and in one cell of its face, in TiAl, TiAl at 2.3 Å", "ScPd₃ ends, before relaxing and in one cell of its face, in ScPd₃, ScPd₃ at 2.3 Å", "TiAl's (101) is (111) on the fcc-like axes that are often used for it"], "other_endings": [], "bonding": "shortest distance across 2.65 Å (Pd–Al, the film's atom first); contacts within 1.17 times their covalent radii and 0.7 Å of both atoms' shortest: Pd–Al 14.4 per nm² at 2.65–2.71 Å, Pd–Ti 18.0 per nm² at 2.66–2.73 Å, Sc–Al 7.2 per nm² at 2.97 Å, Sc–Ti 3.6 per nm² at 3.05 Å", "structure": {"cell_A": [[-5.612, 0.0, 0.0], [-2.806, -4.936, 0.0], [0.0, 0.0, 36.0]], "symbols": "Ti Al Ti Al Ti Al Ti Al Ti Al Ti Al Ti Al Ti Al Ti Al Ti Al Sc Pd Pd Pd Sc Pd Pd Pd Sc Pd Pd Pd Sc Pd Pd Pd Sc Pd Pd Pd Sc Pd Pd Pd", "substrate_atoms": 20, "positions_from_the_learned_potential_A": [[-5.61, -1.43, 6.69], [-4.21, -3.88, 6.57], [-5.61, -4.78, 8.97], [-4.21, -2.31, 8.95], [-5.61, -3.19, 11.26], [-4.21, -0.72, 11.26], [-5.61, -1.6, 13.56], [-4.2, -4.07, 13.56], [-5.61, -4.92, 15.77], [-4.21, -2.46, 15.86], [-2.81, -1.43, 6.69], [-7.02, -3.88, 6.57], [-2.81, -4.78, 8.97], [-1.4, -2.31, 8.95], [-2.81, -3.19, 11.26], [-1.4, -0.72, 11.26], [-2.81, -1.6, 13.56], [-7.03, -4.07, 13.56], [-2.81, -4.93, 15.87], [-1.41, -2.46, 15.86], [-2.82, -1.62, 29.34], [-4.2, -4.1, 29.42], [-7.04, -4.11, 29.43], [-5.63, -1.59, 29.43], [-2.82, -4.92, 27.21], [-1.41, -2.45, 27.18], [-4.22, -2.45, 27.18], [-5.63, -4.92, 27.18], [-5.62, -3.28, 24.91], [-4.22, -0.81, 24.91], [-1.41, -0.81, 24.91], [-2.82, -3.28, 24.91], [-2.82, -1.64, 22.63], [-4.22, -4.11, 22.63], [-7.03, -4.11, 22.63], [-5.62, -1.64, 22.63], [-2.82, -4.91, 20.36], [-1.43, -2.45, 20.37], [-4.2, -2.45, 20.37], [-2.82, -0.01, 20.37], [-5.62, -3.27, 18.33], [-4.18, -0.84, 18.01], [-1.45, -0.85, 18.01], [-2.82, -3.27, 17.96]], "relaxed_positions_A": [[-5.61, -1.43, 6.69], [-4.21, -3.88, 6.57], [-5.61, -4.78, 8.97], [-4.21, -2.31, 8.95], [-5.61, -3.19, 11.26], [-4.21, -0.72, 11.26], [-5.62, -1.61, 13.57], [-4.2, -4.08, 13.58], [-5.61, -4.96, 15.82], [-4.21, -2.47, 15.86], [-2.81, -1.43, 6.69], [-7.02, -3.88, 6.57], [-2.81, -4.78, 8.97], [-1.4, -2.31, 8.95], [-2.81, -3.19, 11.26], [-1.4, -0.72, 11.26], [-2.81, -1.61, 13.57], [-7.03, -4.08, 13.58], [-2.81, -4.94, 15.89], [-1.4, -2.47, 15.87], [-2.81, -1.63, 29.37], [-4.19, -4.1, 29.45], [-7.03, -4.11, 29.45], [-5.62, -1.6, 29.46], [-2.81, -4.92, 27.24], [-1.4, -2.46, 27.21], [-4.21, -2.46, 27.21], [-5.61, -4.92, 27.21], [-5.61, -3.29, 24.94], [-4.21, -0.82, 24.94], [-1.4, -0.82, 24.94], [-2.81, -3.29, 24.94], [-2.81, -1.64, 22.66], [-4.21, -4.11, 22.66], [-7.02, -4.11, 22.66], [-5.61, -1.64, 22.66], [-2.81, -4.93, 20.41], [-1.42, -2.47, 20.39], [-4.19, -2.46, 20.39], [-2.81, -0.03, 20.38], [-5.61, -3.28, 18.36], [-4.19, -0.85, 18.03], [-1.43, -0.84, 18.03], [-2.81, -3.28, 17.96]], "largest_force_eV_per_A": 0.016}, "run_times": ["structure search with the learned potential PET-MAD and D3 (44 atoms): 79 s on 16 vCPUs (AMD EPYC).", "r²SCAN+rVV10 relaxation of a slab in our DFT code, 3 runs (20 to 44 atoms): 25 to 109 s each on 16 vCPUs (AMD EPYC, Intel Xeon).", "r²SCAN+rVV10 single point of a slab in our DFT code, 3 runs (20 to 44 atoms): 14 to 100 s each on 16 vCPUs (AMD EPYC)."]}